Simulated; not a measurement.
{"formula": "Nb5CrRu4", "space_group": "P4/mmm", "property": "a calculation that gave no result", "of": {"calculation": "magnetocrystalline anisotropy", "settings": {"functional": "r2SCAN", "self-consistent": false}}, "method": {"name": "magnetocrystalline anisotropy, for the crystal as relaxed in r²SCAN", "program": "dft"}, "notes": ["The remaining notes are on the crystal's structure and ground state.", "r²SCAN puts the magnetic metals Cr, Fe and Co too low in energy beside many of their compounds, so one that has been made can seem unstable, most of all where that element is among its competing phases."], "caution": "The crystal's structure or ground state is in some doubt; see the notes after the results.", "structure": {"cell": {"a": 3.097, "c": 16.285}, "sites": [["Nb", "1a", 0, 0, 0], ["Nb", "2g", 0, 0, 0.2055], ["Nb", "2g", 0, 0, 0.4081], ["Cr", "1d", 0.5, 0.5, 0.5], ["Ru", "2h", 0.5, 0.5, 0.1137], ["Ru", "2h", 0.5, 0.5, 0.3056]], "relaxed_in": "r²SCAN", "starting_structure": "a calculated one from the Alexandria database"}, "ground_state": {"method": "r²SCAN", "program": "dft", "energy_above_hull_meV_per_atom": 66, "magnetic_order": "ferromagnetic", "kind_of_order_is_decided_in_this_method": false}, "notes_on_the_results": {"notes": ["The anisotropy is not settled, since the spins' response to spin–orbit coupling could not be solved.", "The remaining notes are on the crystal's structure and ground state.", "The magnetic order is undecided, since the lowest states are too close to rank with confidence. DFT often gives a metal weak moments that the real one lacks, so this one's may not be real."]}, "run_times": {"this_calculation": ["r²SCAN single point with force-theorem magnetic anisotropy, stopped by an error (10 atoms, 288 k-points, spin-polarised): 37 s on 16 vCPUs (Intel Xeon)."]}}